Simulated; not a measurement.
{"formula": "LaPd2Au2Zn", "space_group": "Cmmm", "property": "electric field gradients and quadrupole couplings", "method": {"name": "r²SCAN", "program": "our DFT code", "known_error": "These runs use's own PAW data, which differ from the ground state's."}, "notes": ["The gradients are for atoms at rest. Vzz is the tensor's principal value of largest size. A coupling is the size of eQVzz/h, for the isotope's tabulated quadrupole moment Q (Stone, IAEA, INDC(NDS)-0833, 2021).", "Spin–orbit coupling is left out, which can move the gradients at and beside Au. In our tests it moved some heavy elements' by next to nothing, and Bi's in Bi₂Se₃ by over half."], "caution": "Some of these results are doubtful; see the notes after them.", "values": {"sites": {"La": {"Vzz_1e21_V_per_m2": 13.2, "asymmetry": 0.24, "isotope": "139La", "quadrupole_coupling_size_MHz": 66.0, "highest_NQR_line_MHz": 14.1}, "Pd": {"Vzz_1e21_V_per_m2": 9.41, "asymmetry": 0.55, "isotope": "105Pd", "quadrupole_coupling_size_MHz": 150, "highest_NQR_line_MHz": 42.8}, "Au": {"Vzz_1e21_V_per_m2": -24.9, "asymmetry": 0.11, "Vzz_axis": "along c", "isotope": "197Au", "quadrupole_coupling_size_MHz": 330, "highest_NQR_line_MHz": 165}, "Zn": {"Vzz_1e21_V_per_m2": 6.48, "asymmetry": 0.69, "isotope": "67Zn", "quadrupole_coupling_size_MHz": 19.1, "highest_NQR_line_MHz": 5.33}}}, "structure": {"cell": {"a": 5.653, "b": 9.094, "c": 4.477}, "sites": [["La", "2a", 0, 0, 0], ["Pd", "4f", 0.25, 0.25, 0.5], ["Au", "4i", 0, 0.3395, 0], ["Zn", "2c", 0.5, 0, 0.5]], "relaxed_in": "r²SCAN", "starting_structure": "a calculated one from the Open Quantum Materials Database"}, "ground_state": {"method": "r²SCAN", "program": "our DFT code", "energy_above_hull_meV_per_atom": 52, "magnetic_order": "none"}, "notes_on_the_results": {"notes": ["By Löwdin's projections in our DFT code, Au's d orbitals hold 9.65 electrons, and dxy + dx²−y² − (dxz + dyz)/2 − dz² is 0.00, with z along the axis of Vzz. These counts move charge from anions to cations, so they compare only between sites with like neighbours, and to about 0.03 electron. A positive imbalance makes Vzz more positive, but uneven p orbitals, which aren't counted, often outweigh it.", "The gradient at Pd is what is left of large parts that cancel. In our repeats of gradients over 0.3 × 10²¹ V/m² that passed our other checks, our DFT code's and VASP's sizes differed by over a quarter at 3 of 36 sites of Pd.", "The gradient at Au is less sure than the known error says. Those of linear gold(I) were 11 to 38% too small, and those of square-planar gold(III) up to 1.9 mm/s off, most of all where the measured one is near zero.", "At La, Pd and Zn, a coarser mesh of k-points may change the gradient by up to a quarter, or by 0.04 × 10²¹ V/m² where it is small."]}, "run_times": {"this_property": ["Our DFT code, r²SCAN single point with electric field gradients (6 atoms, 3,402 k-points): 92 s on 4 vCPUs (Intel Xeon).", "Our DFT code, r²SCAN single point with electric field gradients on a coarser k-mesh as a check (6 atoms, 1,728 k-points): 79 s on 4 vCPUs (Intel Xeon).", "Our DFT code, r²SCAN single point (6 atoms, 756 k-points): 34 s on 4 vCPUs (AMD EPYC).", "Together these used 14 vCPU-minutes."]}}